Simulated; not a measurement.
{"formula": "CaY2GaO", "space_group": "P4/mmm", "property": "plasma frequency and Fermi velocity", "method": {"name": "r²SCAN", "program": "The DFT code and BoltzTraP2 26.3.1", "known_error": "In our tests on 28 metals, its plasma frequencies missed the measured ones by 13% in the median and were mostly too high, most of all in the magnets Fe and FeSn, at 1.7 and 2.6 times the measured."}, "notes": ["BoltzTraP2 interpolated the bands from 196 irreducible k-points. The sums over the Fermi surface are at 300 K, without spin–orbit coupling. The plasma frequency is Drude's, unscreened. All electrons are taken to have one mean free path λ, which isn't calculated. Correlations that make electrons heavier are left out."], "values": {"plasma_frequency_eV": 3.1, "rms_fermi_velocity_1e5_m_per_s": 4.53, "resistivity_times_mean_free_path_1e-16_ohm_m2": 23.4, "lowest_plasma_frequency_eV": 2.5, "highest_plasma_frequency_eV": 3.37, "resistivity_times_mean_free_path_along_best_axis_1e-16_ohm_m2": 19.8, "resistivity_times_mean_free_path_along_worst_axis_1e-16_ohm_m2": 37.1}, "structure": {"cell": {"a": 4.711, "c": 4.671}, "sites": [["Ca", "1a", 0, 0, 0], ["Y", "2e", 0, 0.5, 0.5], ["Ga", "1c", 0.5, 0.5, 0], ["O", "1b", 0, 0, 0.5]], "relaxed_in": "r²SCAN", "starting_structure": "a calculated one from the Alexandria database"}, "ground_state": {"method": "r²SCAN", "program": "dft", "energy_above_hull_meV_per_atom": 78, "magnetic_order": "none"}, "notes_on_the_results": {"notes": ["The plasma frequency is 3.37 eV in the ab plane and 2.50 along c, with a root mean square of 3.10. On their own k-mesh, these sums have 0.37 states per eV and atom at the Fermi level.", "The resistivity times λ is 19.8 × 10⁻¹⁶ Ω m² in the ab plane and 37.1 along c, with a harmonic mean of 23.4."]}, "run_times": {"this_property": ["r²SCAN single point with band energies, 3 runs (5 atoms, 432 k-points): from 20 s (bands at 80 k-points) to 25 s (bands at 196 k-points) on 4 vCPUs, summing to 66 s.", "BoltzTraP2, band interpolation and Boltzmann transport, 2 runs (5 atoms, 3 bands): 3 s (80 irreducible k-points) and 4 s (196 irreducible k-points) on 4 vCPUs (AMD EPYC).", "Together these used 4.9 vCPU-minutes."]}}